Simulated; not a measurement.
{"formula": "MnVO4", "space_group": "C2/m", "property": "orbital make-up of the electronic states", "method": {"name": "r²SCAN+U (U = 1.7 eV on Mn and 1 eV on V), with Löwdin's projections of the states", "program": "our DFT code", "known_error": "In our tests on eleven compounds of Cr to Ni, VASP's U, which acts on other orbitals than our DFT code's, gave the d states 1 to 9 points more of the valence edge, in one made the lowest empty state another band's, and moved the d states' centre up by up to 0.4 eV and the anion's p down by up to 0.6 in the five where those were compared, while another choice of orbitals often changes a share by 10 to 60% of itself."}, "notes": ["Our DFT code projects the states on free atoms' orbitals, made orthogonal by Löwdin's method, and our own script averages over energy, so counts and shares are approximate.", "A shell's centre is the mean energy of the middle 80% of its filled states, over all its element's atoms, and its marks are the means around their 10% and 90% points. Its count includes its share of the bonds, so a formally empty shell has one too.", "What a shell has below the lowest energy that is counted, as in the 2s bands of N, O and F, is left out, so its count can be short.", "Energies are from the valence-band top, and states are counted down to −12 eV. A shell may have gaps between its marks, so its centre is a mean and needn't be a level. Weight in a distant band can pull a mark far out, and the centre too.", "The U lowers the filled states of the shell that it acts on and raises the empty ones, so these figures depend on its size.", "The shares of the highest filled and the lowest empty state are means over any states that are degenerate with them. Those within 0.3 eV can differ, since a flatter band nearby can outweigh that state.", "The rest of the states lies in shells that aren't named, such as most elements' outer s, or in no orbital, as between the atoms. Most metals' empty p shells aren't projected on, so their neighbours' counts and shares take in part of that weight.", "The remaining notes are on the crystal's structure and ground state.", "In our tests on oxides, the gap in r²SCAN with a U missed measured ones by 0.5 eV on average, and was about as often too wide as too narrow.", "r²SCAN+U can choose the wrong magnetic order, or give one to a crystal that really has none."], "caution": "The crystal's structure or ground state is in some doubt; see the notes after the results.", "values": {"filled_shells": {"Mn 3d": {"electrons_per_atom": 4.9, "centre_eV": -3.31, "lower_mark_eV": -5.6, "upper_mark_eV": -0.6}, "V 3d": {"electrons_per_atom": 2.9, "centre_eV": -3.96, "lower_mark_eV": -5.5, "upper_mark_eV": -1.9}, "O 2p": {"electrons_per_atom": 4.9, "centre_eV": -3.15, "lower_mark_eV": -5.4, "upper_mark_eV": -1.1}}, "shares_within_0.3_eV_of_the_valence_band_top_percent": {"O 2p": 47, "Mn 3d": 42, "V 3d": 5, "the rest": 6}, "shares_within_0.3_eV_of_the_conduction_band_bottom_percent": {"Mn 3d": 55, "O 2p": 24, "V 3d": 11, "the rest": 9}, "shares_of_the_highest_filled_state_percent": {"O 2p": 49, "Mn 3d": 41, "V 3d": 4, "the rest": 6}, "shares_of_the_lowest_empty_state_percent": {"Mn 3d": 58, "O 2p": 20, "V 3d": 13, "the rest": 9}}, "structure": {"cell": {"a": 11.567, "b": 3.694, "c": 6.96, "beta": 106.25}, "sites": [["Mn", "4i", 0.2046, 0, 0.3011], ["V", "4i", 0.1021, 0, 0.7422], ["O", "4i", 0.0507, 0, 0.3485], ["O", "4i", 0.1324, 0, 0.9835], ["O", "4i", 0.2596, 0, 0.6657], ["O", "4i", 0.3696, 0, 0.3002]], "relaxed_in": "r²SCAN+U (U = 1.7 eV on Mn and 1 eV on V)", "starting_structure": "a calculated one from the Alexandria database"}, "ground_state": {"method": "r²SCAN+U", "program": "our DFT code", "energy_above_hull_meV_per_atom": 18, "magnetic_order": "antiferromagnetic"}, "notes_on_the_results": {"notes": ["The remaining notes are on the crystal's structure and ground state.", "Another structure of this formula, one from the Materials Project in space group Imma, lies 13 meV per atom below the crystal.", "The electrons with a U may settle in several states, and this is the lowest that a search found in this cell."]}, "run_times": {"this_property": ["Our DFT code, r²SCAN+U single point with density of states (24 atoms, 7×7×7 k-mesh, 16×16×16 k-mesh for the density of states, spin-polarised): 13 min on 16 vCPUs (Intel Xeon)."]}}